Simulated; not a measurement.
{"formula": "V3Ge0.75As0.25", "space_group": "Pm-3n", "property": "random alloy", "of": {"alloy": "V3Ge1-xAsx", "x": 0.25}, "method": {"name": "r²SCAN on a special quasirandom cell of 64 atoms, at 0 K and without the entropy of mixing", "program": "The DFT code, and icet 4.0 for the arrangement", "known_error": "We have no test on such alloys, and in our tests on eight alloys of two metals, the mixing energy missed the measured or fitted one by 17 meV per atom on average, and by 48 in Cu–Au."}, "notes": ["The cell holds only 4 As atoms, so it is a rough stand-in for a random alloy.", "The distances are means over each shared site's 12 nearest atoms.", "The formation energy is relative to bcc V, diamond Ge and black As (not its usual form)."], "values": {"mixing_energy_meV_per_atom": -1.1, "interaction_parameter_eV_per_shared_site": -0.023, "formation_energy_eV_per_atom": -0.421, "net_spin_moment_μB_per_atom": 0.0, "density_g_per_cm3": 7.1, "volume_Å3_per_atom": 13.22, "volume_above_vegards_law_percent": 0.1, "mean_nearest_neighbour_distances_Å": {"V–Ge": 2.65, "V–As": 2.64}}, "structure": {"cell": {"a": 4.729}, "sites": [["V", "6c", 0.25, 0, 0.5], [{"Ge": 0.75, "As": 0.25}, "2a", 0, 0, 0]], "relaxed_in": "r²SCAN", "starting_structure": "one between the relaxed V3Ge and V3As, both begun in the structure of V3Ge, which is a measured one from the Crystallography Open Database"}, "ground_state": {"method": "r²SCAN", "program": "dft", "energy_above_hull_meV_per_atom": 1}, "notes_on_the_results": {"notes": ["The mixing energy takes the end members on the cell's own k-points, and would be −1.0 meV per atom with them on their usual meshes. In our tests on small cells of metals, the k-points left errors of up to 4 meV per atom in the mixing energy.", "The cell's spins were started in the ferromagnetic order that was found for V3Ge. No other start was tried, so a lower state may exist, and a real alloy's spins may be disordered. The mixing energy is taken from each end member's own lowest state, which for V3As has no moments.", "The cell ended with next to no moment.", "The structure is the supercell's average, in V3Ge's symmetry, and the atoms lie up to 0.01 Å from its sites. A learned potential took the relaxation's first steps, and DFT finished it.", "Another structure of this formula, one from Alexandria in space group Pmmm, is level with the crystal, and has nearly the same volume."]}, "run_times": {"this_property": ["r²SCAN single point, 11 runs (8 atoms): from 6 s (500 k-points, light settings) to 53 s (500 k-points, spin-polarised, light settings) on 4 vCPUs, summing to 3.7 min.", "r²SCAN single point, 3 runs (16 atoms, spin-polarised, light settings): from 5 s to 16 s (both of those: 250 k-points) on 16 vCPUs, summing to 28 s.", "r²SCAN relaxation (8 atoms, 500 k-points, spin-polarised, 4 steps): 4 s on 16 vCPUs (AMD EPYC).", "r²SCAN single point (16 atoms, 432 k-points, spin-polarised): 31 s on 16 vCPUs (AMD EPYC).", "r²SCAN single point with band energies, 2 runs (8 atoms, 864 k-points, bands at 85 k-points, spin-polarised): 9 to 10 s each on 16 vCPUs (AMD EPYC).", "The learned potential PET-OMat, first guess at the structure, which DFT may not use (8 atoms): 8 s on 4 vCPUs (AMD EPYC).", "r²SCAN single point, 10 runs (8 atoms): from 4 s (5×5×5 k-mesh, spin-polarised) to 51 s (1,200 k-points, spin-polarised) on 4 vCPUs (AMD EPYC), summing to 2.2 min.", "r²SCAN single point, 4 runs: from 9 s (16 atoms, 6×6×6 k-mesh, spin-polarised, light settings) to 3.6 min (64 atoms, 150 k-points) on 16 vCPUs (AMD EPYC), summing to 4.2 min.", "r²SCAN relaxation, 2 runs (8 atoms): 6 s (256 k-points, 4 steps) and 6 s (500 k-points, 2 steps) on 4 vCPUs (AMD EPYC).", "r²SCAN relaxation, 2 runs (64 atoms, 4×4×4 k-mesh, spin-polarised, 4 steps): 13 to 14 min each on 16 vCPUs.", "r²SCAN single point with band energies, 2 runs (8 atoms, 500 k-points, bands at 85 k-points): 7 s each on 4 vCPUs (AMD EPYC).", "The learned potential PET-OMat, relaxations of the shaken end members, with the choice of their supercell (64 atoms): 27 s on 4 vCPUs (AMD EPYC).", "icet and the learned potential PET-OMat, search for a special quasirandom structure, and its relaxation to start DFT from (64 atoms): 26 s on 4 vCPUs (Intel Xeon).", "Together these used 9.0 vCPU-hours.", "Its runs, timed or not, include those on its pure end members."]}}